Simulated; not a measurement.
{"formula": "La6FePd2", "space_group": "P2_1/c", "property": "orbital make-up of the electronic states", "method": {"name": "r²SCAN, with Löwdin's projections of the states", "program": "our DFT code", "known_error": "In our tests on 61 crystals, our DFT code and VASP agreed within 0.05 eV on a centre and 1 point on a share nine times in ten, but another choice of orbitals often changes a share by 10 to 60% of itself, and typically moves a centre by 0.1 eV, or by 0.3 for an early metal's d and 0.7 for a metal's p."}, "notes": ["Our DFT code projects the states on free atoms' orbitals, made orthogonal by Löwdin's method, and our own script averages over energy, so counts and shares are approximate.", "A shell's centre is the mean energy of the middle 80% of its filled states, over all its element's atoms, and its marks are the means around their 10% and 90% points. Its count includes its share of the bonds, so a formally empty shell has one too.", "Energies are from the Fermi level, and states are counted down to −12 eV, or −17 for La 5d. A shell may have gaps between its marks, so its centre is a mean and needn't be a level. Weight in a distant band can pull a mark far out, and the centre too.", "Densities of states are of both spins, and are converged to about 5%, except beside narrow peaks and in dips. Those at the Fermi level are averaged over about 0.1 eV, so beside a steep edge they take in its tail.", "The rest of the states lies in shells that aren't named, such as most elements' outer s, or in no orbital, as between the atoms. Most metals' empty p shells aren't projected on, so their neighbours' counts and shares take in part of that weight.", "The d shell of La is wide enough to take in part of the neighbours' states, so its weight in the filled states and at the Fermi level can be too high.", "The f shell of La is empty in the free atom, so its count is mixed in from other states, and its weight in the filled states and at the Fermi level depends much on the projection.", "The remaining notes are on the crystal's structure and ground state.", "r²SCAN puts the magnetic metals Cr, Fe and Co too low in energy beside many of their compounds, so one that has been made can seem unstable, most of all where that element is among its competing phases.", "r²SCAN can give a metal moments that are too large, or that the real one lacks, and can choose the wrong order."], "caution": "The crystal's structure or ground state is in some doubt; see the notes after the results.", "structure": {"cell": {"a": 6.9, "b": 7.581, "c": 12.197, "beta": 120.74}, "sites": [["La", "4e", 0.1012, 0.0423, 0.2468], ["La", "4e", 0.2407, 0.6841, 0.0692], ["La", "4e", 0.367, 0.1722, 0.0594], ["Fe", "2a", 0, 0, 0], ["Pd", "4e", 0.3212, 0.1111, 0.7674]], "relaxed_in": "r²SCAN", "starting_structure": "a calculated one from the Alexandria database"}, "values": {"filled_shells": {"La 5d": {"electrons_per_atom": 2.2, "centre_eV": -1.49, "lower_mark_eV": -3.4, "upper_mark_eV": -0.2}, "La 4f": {"electrons_per_atom": 0.2, "centre_eV": -1.47, "lower_mark_eV": -3.4, "upper_mark_eV": -0.2}, "Fe 3d": {"electrons_per_atom": 7.0, "centre_eV": -1.52, "lower_mark_eV": -2.0, "upper_mark_eV": -0.9}, "Pd 4d": {"electrons_per_atom": 9.2, "centre_eV": -3.46, "lower_mark_eV": -3.7, "upper_mark_eV": -3.1}}, "states_at_the_fermi_level_per_eV_per_atom": 0.98, "mean_states_per_eV_per_atom_in_ranges_from_the_fermi_level": {"−1.5 to 0 eV": 0.97, "−0.3 to 0 eV": 0.91, "0 to 0.3 eV": 1.1, "0 to 1.5 eV": 1.42}, "shares_at_the_fermi_level_percent": {"La 5d": 71, "La 4f": 7, "Fe 3d": 5, "Pd 4d": 2, "the rest": 15}, "states_at_the_fermi_level_per_eV_per_atom_of_its_element": {"La 5d": 1.04, "La 4f": 0.1, "Fe 3d": 0.44, "Pd 4d": 0.098}}, "ground_state": {"method": "r²SCAN", "program": "our DFT code", "energy_above_hull_meV_per_atom": 110, "magnetic_order": "ferromagnetic", "kind_of_order_is_decided_in_this_method": false}, "notes_on_the_results": {"notes": ["Within 1.5 eV of the Fermi level the density of states, per eV and atom and averaged over about 0.1 eV, is highest (1.75) at the upper end of that range. Within 1.5 eV of the Fermi level it is lowest (0.66) at −0.65 eV.", "The remaining notes are on the crystal's structure and ground state.", "The magnetic order is undecided, since the lowest states are too close to rank with confidence."]}, "run_times": {"this_property": ["Our DFT code, r²SCAN single point with density of states, 2 runs (18 atoms, 100 k-points, 630-point k-mesh for the density of states, spin-polarised): 6.3 to 14 min each on 16 vCPUs.", "Our DFT code, r²SCAN single point with density of states (18 atoms, 280 k-points, 630-point k-mesh for the density of states, spin-polarised): 12 min on 32 vCPUs (AMD EPYC).", "Our DFT code, r²SCAN single point with density of states, with its SCF unconverged (18 atoms, 280 k-points, 630-point k-mesh for the density of states, spin-polarised): 21 min on 16 vCPUs (Intel Xeon).", "Together these used 17 vCPU-hours."]}}